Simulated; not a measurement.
{"subject": "Diffusion of one Ru adatom on Ir(100)", "series": ["Adatoms on Ir(100), in which the adatom changes", "Ru adatoms on metals' fcc (100) faces, in which the substrate's metal changes"], "substrate": "The cell has Ir₈₀ and one adatom, in 10.84 × 10.84 Å at 90°, and is 23.2 Å high. It was cut from the fcc crystal (a = 3.834 Å in r²SCAN+rVV10), with close-packed rows along x, and its lowest 32 atoms are held. The clean slab was relaxed in each semilocal method, also from one random shake, which found nothing lower by over 0.02 eV. No other reconstruction was tried, whatever the real face does.", "method": {"r²SCAN+rVV10": "Plane-wave PAW in the DFT code, with a cutoff of 570 eV (the middle of a smooth one), 3 × 3 k-points centred on Γ, Gaussian smearing of 0.15 eV extrapolated to zero, and a dipole correction. Spin is collinear, with a free moment. Each site and saddle is converged to 0.03 eV/Å on DFT's own forces, and each saddle's DFT curvature along its path is negative or nearly zero, unless a doubt says otherwise. Forces had an SCF tolerance of 1e-6 eV an atom, which is looser than the default. Each energy had the default, and the program's search for lower electronic states.", "PBEsol": "Converged in the same way at its own lattice constant (-0.1%), with a cutoff of 420 eV. Its points began at r²SCAN+rVV10's, and it had no search of its own for other sites or paths.", "RPBE": "Converged in the same way at its own lattice constant (+1.4%), with a cutoff of 420 eV. Its points began at r²SCAN+rVV10's, and it had no search of its own for other sites or paths.", "search": "The learned potential PET-MAD-S v1.6.0 and then PET-OMAD-S v1.0.0, corrected to this case's 28 r²SCAN+rVV10 points, proposed the structures. From 5 unlike places it found 1 site and traced 1 path between sites, and 2 exchanges with one surface atom, of which DFT followed the lowest if it came within about 0.6 eV of the hops. Every energy here is DFT's, but which sites a saddle joins, and the stability of each point in other directions, rest on that corrected potential.", "left_out": "The energies have no zero-point or thermal part, and no spin–orbit coupling. The cell is neutral, and the surface has no defects but those named."}, "known_errors": ["Against 87 measured barriers on flat faces, mostly of metals, r²SCAN+rVV10's median error is 26% (0.08 eV), more often too high than too low, which misses our mark of 20%. Between cases that share an adatom or a substrate and differ by over 0.1 eV, it has the right order in 169 of 186 pairs, with a mean error of 47% of the mean difference. The measurements have errors too, and those of different laboratories sometimes differ severalfold. On the 67 that all three have, the median errors are 25% in r²SCAN+rVV10, 26% in PBEsol and 19% in RPBE.", "Against 26 measured adsorption energies of metal atoms, nearly all on metals, r²SCAN+rVV10's median error is 26% (0.53 eV; always guessing the measured median gives 15%), and it binds too strongly in 21. That misses our mark of 10%.", "A harder search from other starts, begun on another potential, was made for 24 random cases of this sort. It changed none of 31 barriers by over 0.03 eV, and 2 more had a value in only one of the searches. Rearranged structures are only met by chance, and it met one over 0.1 eV below the usual search's lowest in 1 of those cases. In one its lowest site was 1.6 eV (20%) higher.", "In 15 random cases on flat metals, two more layers with a finer k-mesh and more vacuum changed barriers by a mean of 0.01 eV (2% of their mean size) and at most 0.03 eV, and adsorption energies by a mean of 0.04 eV (1% or less of their mean size) and at most 0.14 eV. In 1 case the larger cell gave no barrier. In one more the two cells' lowest sites were unlike structures, 2.8 eV apart.", "In 11 random cases on flat metals, a wider cell changed barriers by a mean of 0.01 eV (3% of their mean size) and at most 0.07 eV, and adsorption energies by a mean of 0.04 eV (1% of their mean size) and at most 0.11 eV. In one more the two cells' lowest sites were unlike structures, 1.1 eV apart."], "meanings": "An adsorption energy is from the clean slab and the free atom, and is negative where the atom binds. A barrier for hopping is the highest saddle on the lowest route that was found from the adatom's lowest site to a copy of it, less that site's energy. A structure counts as rearranged, and not as a site, if an atom of the slab has left its place, or if the adatom lies over 2 Å below where it would touch the slab from above (by covalent radii). In an exchange the adatom takes a surface atom's place, and that atom becomes the adatom. Its barrier also counts from the lowest site.", "energies_eV": {"barrier for hopping, in the easiest direction": {"r²SCAN+rVV10": 1.161, "PBEsol": 1.165, "RPBE": 1.039}, "barrier for exchange with a surface atom": {"r²SCAN+rVV10": 0.965, "PBEsol": 0.933, "RPBE": 0.756}, "adsorption energy": {"r²SCAN+rVV10": -6.127, "PBEsol": -6.823, "RPBE": -5.332}}, "agreement_between_methods": ["The barrier for hopping spans 0.126 eV among these 3 methods, or 11% of their mean size.", "The adsorption energy spans 1.491 eV among these 3 methods, or 24% of their mean size.", "Of the easiest hop and exchange, exchange is lower in r²SCAN+rVV10, PBEsol and RPBE.", "They agree on the sign of each energy that more than one of them gives."], "rates_per_second": {"about": "At 25, 100, 250 and 400 °C, for crossing one copy of that saddle from the site that its barrier counts from, by transition-state theory with no tunnelling or recrossing. Every method takes r²SCAN+rVV10's prefactors, which treat the adatom alone, on a held slab, as a quantum harmonic oscillator. The prefactors haven't been checked against measurements, and an error of 0.1 eV in a barrier changes a rate 49-fold at 25 °C and 5.6-fold at 400 °C.", "hopping, in the easiest direction": {"prefactor": "3.0e12, 3.0e12, 3.0e12, 3.0e12 (from vibrations of 3.7, 3.7 and 5.7 THz at the site, and 4.6 and 5.9 THz across the saddle)", "r²SCAN+rVV10": "7.2e-8, 6.3e-4, 2.0e1, 6.1e3", "PBEsol": "6.2e-8, 5.6e-4, 1.8e1, 5.7e3", "RPBE": "8.3e-6, 2.8e-2, 3.0e2, 5.0e4", "fastest_over_slowest": "1.3e2, 50, 16, 8.8"}, "exchange with a surface atom": {"prefactor": "3.0e12, 3.0e12, 3.0e12, 3.0e12 (assumed to be that for hopping in the easiest direction, so these rates may be tenfold off or more)", "r²SCAN+rVV10": "1.5e-4, 2.8e-1, 1.5e3, 1.8e5", "PBEsol": "5.1e-4, 7.6e-1, 3.1e3, 3.1e5", "RPBE": "5.1e-1, 1.9e2, 1.6e5, 6.6e6", "fastest_over_slowest": "3.4e3, 6.6e2, 1.0e2, 37"}}, "routes_in_r²SCAN+rVV10": {"barrier for hopping, in the easiest direction": "Routes of this height span the whole plane. On the corrected potential one of them has 1 move, of 2.7 Å, and advances by (0.0, -2.7) Å.", "barrier for exchange with a surface atom": "On the corrected potential the Ir atom that is pushed out ends 3.8 Å from where the adatom was."}, "sites_and_saddles_in_r²SCAN+rVV10": {"lowest site": {"place": "a fourfold hollow", "nearest_neighbours_A": "4 Ir at 2.53", "height_over_the_clean_slab's_outermost_atom_A": 1.67, "most_displaced_atom_of_the_slab": "Ir, by 0.07 Å", "adatom's_Bader_charge_e": 0.32, "adatom's_Hirshfeld_moment_muB": 2.01, "cell's_moment_muB": 2.58, "change_in_the_work_function_eV": -0.53, "atoms_around_the_adatom_A": "Ru 0.00 0.00 0.00; Ir -1.38 -1.38 -1.61; Ir 1.38 -1.38 -1.61; Ir -1.38 1.38 -1.61; Ir 1.38 1.38 -1.61; Ir 0.00 0.00 -3.47"}, "saddle of the hop": {"energy_over_the_lowest_site_eV": 1.161, "place": "a bridge", "nearest_neighbours_A": "2 Ir at 2.36", "height_over_the_clean_slab's_outermost_atom_A": 1.88, "most_displaced_atom_of_the_slab": "Ir, by 0.15 Å", "adatom's_Bader_charge_e": 0.34, "adatom's_Hirshfeld_moment_muB": 2.36, "cell's_moment_muB": 2.75, "change_in_the_work_function_eV": -0.63, "adatom's_rough_share_of_the_motion_along_the_path": 0.97, "atoms_around_the_adatom_A": "Ru 0.00 0.00 0.00; Ir -1.50 0.00 -1.83; Ir 1.50 0.00 -1.83; Ir 1.37 -2.71 -1.86; Ir -1.37 -2.71 -1.86; Ir 1.37 2.71 -1.86; Ir -1.37 2.71 -1.86; Ir 0.00 -1.35 -3.66; Ir 0.00 1.35 -3.66"}, "saddle of the exchange": {"energy_over_the_lowest_site_eV": 0.965, "nearest_neighbours_A": "1 Ir at 2.33, 2 Ir at 2.42", "height_over_the_clean_slab's_outermost_atom_A": 1.44, "most_displaced_atom_of_the_slab": "Ir, by 1.35 Å, with its neighbours 1 Ru at 2.33, 2 Ir at 2.41 Å", "adatom's_Bader_charge_e": 0.27, "adatom's_Hirshfeld_moment_muB": 1.17, "cell's_moment_muB": 1.36, "change_in_the_work_function_eV": -0.25, "adatom's_rough_share_of_the_motion_along_the_path": 0.06, "atoms_around_the_adatom_A": "Ru 0.00 0.00 0.00; Ir -1.61 -1.61 -0.48; Ir 1.73 -0.94 -1.41; Ir -0.94 1.73 -1.41; Ir 1.77 1.77 -1.44; Ir 0.40 0.40 -3.26; Ir -2.30 0.41 -3.24; Ir 0.41 -2.30 -3.24; Ir -0.92 -3.72 -1.41; Ir -3.72 -0.92 -1.41"}, "end of the exchange": {"nearest_neighbours_A": "1 Ir at 2.49, 1 Ir at 2.65, 2 Ir at 2.66, 1 Ir at 2.68, 2 Ir at 2.70, 2 Ir at 2.77", "height_over_the_clean_slab's_outermost_atom_A": 0.07, "most_displaced_atom_of_the_slab": "Ir, by 2.51 Å, with its neighbours 1 Ru at 2.49, 2 Ir at 2.53, 1 Ir at 2.54 Å", "place": "in the place of the atom that it pushed out", "adatom's_Bader_charge_e": 0.35, "adatom's_Hirshfeld_moment_muB": 0.64, "cell's_moment_muB": 1.96, "change_in_the_work_function_eV": -0.36, "atoms_around_the_adatom_A": "Ru 0.00 0.00 0.00; Ir -1.35 -1.35 1.59; Ir 1.33 1.33 -1.87; Ir 1.34 -1.36 -1.85; Ir -1.36 1.34 -1.85; Ir -1.36 -1.36 -1.86; Ir 2.70 -0.01 -0.07; Ir -0.01 2.70 -0.07; Ir 0.01 -2.77 0.00; Ir -2.77 0.01 0.00; Ir -0.02 -0.02 -3.81; Ir 2.69 2.69 -0.07; Ir 2.70 -2.74 -0.07; Ir -2.74 2.70 -0.07; Ir -2.75 -2.75 -0.01"}}, "clean_surface": {"work_function_eV": {"r²SCAN+rVV10": 5.73, "PBEsol": 5.68, "RPBE": 5.4}, "top_layer's_d_band_centre_from_the_Fermi_level_eV": {"r²SCAN+rVV10": {"Ir": -2.19}}}, "free_atom": {"moment_muB": {"r²SCAN+rVV10": 4.0, "PBEsol": 4.0, "RPBE": 4.0}}, "run_times": ["r²SCAN+rVV10 relaxation of a bulk metal in the DFT code (1 atoms): 12 s on 8 vCPUs (AMD EPYC).", "r²SCAN+rVV10 relaxation of a clean slab (80 atoms): 676 s on 16 vCPUs (AMD EPYC).", "search for sites and paths on the learned potential PET-MAD-S v1.6.0 (81 atoms): 206 s on 8 vCPUs (AMD EPYC).", "r²SCAN+rVV10 single points that steer the search in the DFT code, 4 runs (81 atoms): 196 to 975 s each on 16 vCPUs (AMD EPYC, Intel Xeon).", "search for sites and paths on the learned potential PET-OMAD-S v1.0.0, corrected to the DFT points so far, 5 runs (81 atoms): 113 to 193 s each on 8 vCPUs (AMD EPYC).", "r²SCAN+rVV10 points that settle a minimum, and its search for lower states, in the DFT code, 2 runs (81 atoms): 1,931 to 2,543 s each on 16 vCPUs (AMD EPYC, Intel Xeon).", "r²SCAN+rVV10 points that settle a saddle, and its search for lower states, in the DFT code (81 atoms): 1,217 s on 16 vCPUs (AMD EPYC).", "r²SCAN+rVV10 points that settle a saddle, and its search for lower states, in the DFT code, 2 runs (81 atoms): 62 to 71 s each on one H100.", "r²SCAN+rVV10 single point of a clean slab, with the search for lower states, in the DFT code (80 atoms): 773 s on 16 vCPUs (AMD EPYC).", "r²SCAN+rVV10 states of a free atom in the DFT code (1 atoms): 60 s on 8 vCPUs (AMD EPYC).", "r²SCAN+rVV10 single points for the adatom's vibrations in the DFT code, 2 runs (81 atoms): 914 to 1,472 s each on 16 vCPUs (AMD EPYC, Intel Xeon).", "PBEsol relaxation of a bulk metal in the DFT code (1 atoms): 8 s on 8 vCPUs (AMD EPYC).", "PBEsol relaxation of a clean slab, 2 runs (80 atoms): 42 to 250 s each on 16 vCPUs (AMD EPYC).", "PBEsol single point of a clean slab, with the search for lower states, in the DFT code (80 atoms): 277 s on 16 vCPUs (AMD EPYC).", "PBEsol states of a free atom in the DFT code (1 atoms): 14 s on 8 vCPUs (AMD EPYC).", "PBEsol points that settle a minimum, and its search for lower states, in the DFT code (81 atoms): 793 s on 16 vCPUs (AMD EPYC).", "PBEsol points that settle a saddle, and its search for lower states, in the DFT code (81 atoms): 2,150 s on 16 vCPUs (AMD EPYC).", "PBEsol points that settle a saddle, and its search for lower states, in the DFT code, 2 runs (81 atoms): 55 to 58 s each on one H100.", "RPBE relaxation of a bulk metal in the DFT code (1 atoms): 9 s on 8 vCPUs (AMD EPYC).", "RPBE relaxation of a clean slab, 2 runs (80 atoms): 30 to 284 s each on 16 vCPUs (AMD EPYC).", "RPBE single point of a clean slab, with the search for lower states, in the DFT code (80 atoms): 300 s on 16 vCPUs (AMD EPYC).", "RPBE states of a free atom in the DFT code (1 atoms): 16 s on 8 vCPUs (AMD EPYC).", "RPBE points that settle a minimum, and its search for lower states, in the DFT code (81 atoms): 499 s on 16 vCPUs (Intel Xeon).", "RPBE points that settle a saddle, and its search for lower states, in the DFT code (81 atoms): 931 s on 16 vCPUs (Intel Xeon).", "RPBE points that settle a saddle, and its search for lower states, in the DFT code, 2 runs (81 atoms): 37 to 42 s each on one H100."]}